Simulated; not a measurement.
{"material": "amorphous SiO₂/largely crystalline HfO₂ with an oxide layer of 50% Ga and 50% Mo", "family": "dipole layers between amorphous silica and largely crystalline hafnia", "design": {"dopant": "Ga", "codopant": "Mo", "share": 50}, "added_cations_1e14_per_cm2": {"Ga": 3.63, "Mo": 3.63}, "method": "Learned potentials made this structure. NEP89 quenched the two films, and PET-MAD relaxed them, and then, with every mass set to 25 u, melted the middle of the stack at 5000 K, held it at 3200 K for 4.5 ps, cooled it to 1400 K in 9 ps and then to 100 K, and relaxed it. r²SCAN at 500 eV (PAW, Γ point, dipole correction) then relaxed it for up to 12 steps, towards 0.12 eV/Å. Atoms tagged 0 stayed where the potentials put them, and those tagged 2 moved as one body. The undoped stacks' and crystalline oxides' values were calculated beforehand in the DFT code, with the same PAW files. A threshold shift is the vacuum step of a blank, which is the same stack with a layer of HfO₂, less this stack's.", "check_against_measurements": "This method missed its check: for six elements, differences between mean shifts were 0.32 V off, where 0.25 was allowed and predicting no change gives 0.44. That supports a large change's direction, and not its size. The other quantities are unchecked. No measured shift was compared for Ga. No measured shift was compared for Mo.", "limits": "There is no silicon channel, gate metal or fixed charge, and the layer was put at the interface by hand. The potentials have no explicit long-range electrostatics. PET-MAD's energies favour large dipoles more than r²SCAN's do, so it probably exaggerates differences between layers. The slab's free faces can set its gap. The melt's height is fixed by an assumed volume for each oxide, which the added thickness mostly repeats.", "note": "This is one small glass. Its step scatters from glass to glass by 0.6 to 1.2 V, depending on the layer, so only the mean of many is a prediction. A state's shares are as the DFT code divides it among the atoms, and another division would give other shares.", "zero_of_the_shifts": "The blank only adds HfO₂ to HfO₂, which should shift nothing, yet its vacuum step lies 0.26 ± 0.05 V from that of the stack with no layer, for an unknown cause. So the zero of these shifts is unsure by about that much, and those from the blank were mostly more negative than the measured ones.", "threshold_shift_of_all_cells_V": {"mean": -0.004, "standard_error": 0.075, "cells": 128, "mean_from_the_stack_with_no_layer": 0.261}, "r2SCAN": {"vacuum_step_hafnia_less_silica_eV": -2.012, "slab_gap_eV": 2.291, "highest_filled_state_shares": {"Si": 0.04, "O": 0.96, "Hf": 0.0, "Ga": 0.0, "Mo": 0.0}, "lowest_empty_state_shares": {"Si": 0.0, "O": 0.38, "Hf": 0.03, "Ga": 0.0, "Mo": 0.59}, "threshold_shift_V": 0.233, "largest_force_left_eV_per_angstrom": 0.093, "dopants": {"Ga": {"effective_coordination_number": 4.33, "oxygen_bond_angstrom": 1.899, "share_of_its_oxygens_on_Si": 0.13, "share_of_its_oxygens_on_Hf": 0.73}, "Mo": {"effective_coordination_number": 4.14, "oxygen_bond_angstrom": 1.793, "share_of_its_oxygens_on_Si": 0.12, "share_of_its_oxygens_on_Hf": 0.59}}, "Si_O_Si_bridges": 45, "oxygens_on_one_Si": 6, "O_O_bonds": 0}, "structure_from_the_learned_potentials": {"cell_angstrom": [10.5, 10.5, 30.0], "elements": "Si O O Si O O O O O O O O O O Si O O O O Si O Si O Si O O O Si O O Si O Si Si O O O O O Si O O Si Si Si Si Si O O O O O O Si Si O O O Si Si Si Si O O O O O O Si Si O O O O O Hf O O Hf Hf O O O Hf Hf O Hf O Hf O O Hf O O O O O O O O O O Hf Hf O Hf O Hf Hf Hf O O Hf O O O O O O O O Hf O O O O O O Hf O O Hf O Hf Hf O Hf O Hf Hf Hf O O O O O O Ga Ga Ga O O O Mo O O O O O O Mo Mo Mo O O Ga O O O O", "tags": "01100000110010110111111101010010011001101110101111100110110000110000011012222112121222122211122222122121112111112111221112112121122211112221212211111111111111111111111111", "positions_angstrom": [[5.218, 5.362, 8.21], [0.913, 6.291, 11.706], [8.047, 3.841, 9.403], [4.324, 3.213, 6.321], [1.137, 1.319, 6.137], [6.629, 0.207, 6.34], [0.399, 10.289, 8.291], [4.559, 6.758, 7.651], [2.038, 5.516, 9.439], [2.798, 1.47, 12.672], [2.836, 3.386, 5.679], [2.194, 7.564, 6.867], [1.066, 8.146, 9.93], [7.838, 1.337, 8.457], [1.601, 3.876, 9.425], [9.204, 6.078, 10.272], [4.456, 1.588, 6.45], [9.148, 9.234, 10.164], [5.187, 4.108, 18.98], [9.427, 1.498, 12.346], [5.328, 5.061, 9.811], [4.426, 9.831, 9.619], [3.826, 0.445, 10.6], [5.651, 3.79, 10.823], [0.028, 6.51, 5.719], [9.667, 10.4, 12.471], [10.154, 7.907, 7.872], [9.791, 6.293, 11.793], [5.563, 3.87, 5.445], [4.366, 4.037, 7.744], [1.844, 2.768, 12.384], [4.326, 9.26, 6.499], [7.028, 4.199, 6.147], [9.307, 4.81, 9.285], [9.22, 7.726, 12.31], [3.38, 8.829, 8.863], [7.637, 2.713, 6.355], [5.341, 8.755, 10.417], [4.43, 3.039, 11.575], [1.472, 2.885, 6.416], [3.263, 7.27, 11.18], [7.278, 9.479, 12.423], [5.926, 9.946, 13.26], [0.607, 7.782, 6.549], [1.849, 6.82, 10.499], [0.201, 0.11, 6.67], [8.787, 9.204, 11.808], [5.687, 6.669, 12.018], [0.315, 2.286, 12.349], [1.843, 7.737, 15.577], [5.455, 0.879, 12.657], [1.792, 2.91, 8.007], [9.182, 0.542, 6.358], [4.697, 7.882, 11.636], [7.763, 2.287, 9.736], [9.522, 5.233, 7.768], [6.208, 2.443, 10.1], [2.127, 3.255, 10.82], [10.381, 8.952, 9.104], [7.81, 1.194, 6.855], [5.103, 0.162, 6.892], [3.623, 8.076, 7.438], [0.015, 3.835, 9.665], [8.65, 1.714, 10.933], [5.194, 0.178, 8.499], [0.514, 9.245, 5.835], [6.644, 5.122, 7.442], [0.252, 3.848, 5.943], [9.777, 5.136, 6.181], [4.182, 1.44, 11.841], [8.596, 2.142, 13.582], [8.309, 4.967, 5.459], [8.86, 2.306, 19.256], [5.442, 8.351, 22.73], [5.443, 5.632, 22.546], [1.945, 6.886, 24.127], [1.944, 5.633, 22.546], [10.152, 6.683, 16.889], [9.088, 5.995, 20.46], [5.44, 1.631, 24.119], [5.881, 6.946, 14.608], [3.69, 0.338, 24.484], [5.395, 9.566, 19.127], [7.191, 9.469, 23.016], [0.192, 4.224, 23.033], [1.939, 3.106, 22.737], [5.36, 7.151, 16.571], [7.188, 2.778, 24.553], [8.938, 1.631, 24.122], [8.941, 3.109, 22.74], [1.459, 4.892, 16.144], [5.943, 10.348, 16.854], [2.096, 3.718, 13.669], [7.19, 8.033, 24.549], [1.935, 0.383, 22.532], [8.945, 5.637, 22.552], [8.938, 0.384, 22.533], [1.943, 8.353, 22.729], [3.668, 6.996, 20.482], [0.189, 2.778, 24.555], [5.44, 0.38, 22.532], [6.963, 1.662, 20.718], [3.691, 4.221, 23.026], [3.614, 8.472, 19.097], [0.461, 6.951, 20.558], [5.386, 5.647, 20.373], [3.693, 8.035, 24.548], [2.079, 5.661, 20.403], [3.128, 4.143, 15.364], [0.236, 3.181, 19.172], [7.432, 9.679, 20.756], [3.707, 4.526, 20.994], [5.442, 6.885, 24.128], [9.452, 4.918, 18.675], [7.237, 4.713, 14.486], [7.013, 8.794, 17.248], [7.188, 0.336, 24.488], [3.695, 5.59, 24.5], [10.467, 9.738, 20.984], [0.129, 2.138, 17.344], [1.796, 9.482, 19.132], [3.692, 9.469, 23.012], [7.208, 4.399, 20.704], [5.794, 1.436, 18.384], [7.192, 5.59, 24.506], [9.502, 4.395, 15.563], [8.942, 8.356, 22.738], [0.554, 1.596, 20.309], [6.931, 2.988, 19.165], [5.442, 3.105, 22.734], [0.2, 5.59, 24.509], [1.938, 1.631, 24.12], [4.323, 8.833, 17.008], [5.247, 0.622, 20.35], [7.151, 8.325, 19.259], [7.832, 0.943, 16.664], [0.193, 9.471, 23.014], [0.187, 0.336, 24.489], [8.944, 6.888, 24.134], [8.948, 0.68, 20.508], [7.191, 4.223, 23.031], [3.632, 9.77, 20.877], [3.689, 2.779, 24.549], [0.196, 8.034, 24.548], [2.177, 6.926, 18.412], [7.153, 6.84, 20.614], [7.6, 3.75, 17.345], [0.188, 8.571, 19.589], [3.643, 3.082, 18.579], [8.779, 3.889, 13.856], [3.912, 5.844, 16.302], [3.547, 2.85, 16.764], [4.71, 8.89, 12.914], [8.654, 5.116, 16.924], [5.472, 6.993, 18.683], [9.392, 5.096, 12.737], [6.595, 4.348, 12.024], [7.391, 6.308, 16.758], [2.055, 4.097, 18.978], [3.496, 1.624, 19.828], [9.534, 0.687, 17.117], [1.422, 6.59, 16.724], [5.986, 5.512, 13.479], [9.405, 10.197, 18.686], [0.154, 4.445, 20.866], [2.012, 0.426, 20.515], [4.547, 4.66, 13.924], [6.002, 10.126, 14.884], [9.07, 7.674, 19.196], [10.257, 10.174, 15.997]]}, "structure_after_r2SCAN": {"cell_angstrom": [10.5, 10.5, 30.0], "elements": "Si O O Si O O O O O O O O O O Si O O O O Si O Si O Si O O O Si O O Si O Si Si O O O O O Si O O Si Si Si Si Si O O O O O O Si Si O O O Si Si Si Si O O O O O O Si Si O O O O O Hf O O Hf Hf O O O Hf Hf O Hf O Hf O O Hf O O O O O O O O O O Hf Hf O Hf O Hf Hf Hf O O Hf O O O O O O O O Hf O O O O O O Hf O O Hf O Hf Hf O Hf O Hf Hf Hf O O O O O O Ga Ga Ga O O O Mo O O O O O O Mo Mo Mo O O Ga O O O O", "tags": "01100000110010110111111101010010011001101110101111100110110000110000011012222112121222122211122222122121112111112111221112112121122211112221212211111111111111111111111111", "positions_angstrom": [[5.218, 5.362, 8.21], [0.911, 6.29, 11.693], [8.03, 3.841, 9.418], [4.324, 3.213, 6.321], [1.137, 1.319, 6.137], [6.629, 0.207, 6.34], [0.399, 10.289, 8.291], [4.559, 6.758, 7.651], [2.009, 5.494, 9.417], [2.798, 1.487, 12.664], [2.836, 3.386, 5.679], [2.194, 7.564, 6.867], [1.068, 8.145, 9.924], [7.838, 1.337, 8.457], [1.578, 3.86, 9.391], [9.2, 6.079, 10.251], [4.456, 1.588, 6.45], [9.138, 9.199, 10.153], [4.925, 3.99, 18.715], [9.403, 1.432, 12.308], [5.332, 5.05, 9.808], [4.417, 9.833, 9.603], [3.77, 0.432, 10.572], [5.655, 3.769, 10.794], [0.028, 6.51, 5.719], [9.643, 10.34, 12.451], [10.154, 7.907, 7.872], [9.791, 6.27, 11.769], [5.563, 3.87, 5.445], [4.366, 4.037, 7.744], [1.809, 2.739, 12.296], [4.326, 9.26, 6.499], [7.028, 4.199, 6.147], [9.296, 4.802, 9.277], [9.187, 7.68, 12.308], [3.38, 8.829, 8.863], [7.637, 2.713, 6.355], [5.35, 8.747, 10.373], [4.421, 3.042, 11.541], [1.472, 2.885, 6.416], [3.271, 7.206, 11.108], [7.245, 9.424, 12.38], [5.866, 9.902, 13.148], [0.607, 7.782, 6.549], [1.83, 6.799, 10.467], [0.201, 0.11, 6.67], [8.762, 9.152, 11.786], [5.695, 6.626, 11.933], [0.294, 2.218, 12.33], [1.583, 7.588, 15.268], [5.448, 0.847, 12.544], [1.792, 2.91, 8.007], [9.182, 0.542, 6.358], [4.69, 7.834, 11.549], [7.755, 2.28, 9.725], [9.522, 5.233, 7.768], [6.196, 2.418, 10.081], [2.117, 3.162, 10.737], [10.381, 8.952, 9.104], [7.81, 1.194, 6.855], [5.103, 0.162, 6.892], [3.623, 8.076, 7.438], [-0.002, 3.826, 9.667], [8.648, 1.673, 10.897], [5.194, 0.178, 8.499], [0.514, 9.245, 5.835], [6.644, 5.122, 7.442], [0.252, 3.848, 5.943], [9.777, 5.136, 6.181], [4.156, 1.442, 11.788], [8.528, 2.065, 13.517], [8.309, 4.967, 5.459], [8.586, 2.157, 18.979], [5.172, 8.159, 22.442], [5.173, 5.44, 22.258], [1.675, 6.694, 23.84], [1.674, 5.441, 22.258], [9.814, 6.53, 16.514], [8.827, 5.797, 20.166], [5.17, 1.439, 23.831], [5.831, 6.944, 14.467], [3.42, 0.146, 24.196], [5.157, 9.446, 18.926], [6.921, 9.277, 22.728], [-0.078, 4.032, 22.746], [1.669, 2.914, 22.449], [5.175, 7.103, 16.378], [6.919, 2.586, 24.266], [8.669, 1.439, 23.834], [8.672, 2.917, 22.453], [1.313, 4.792, 15.943], [5.626, 10.276, 16.696], [2.053, 3.806, 13.472], [6.921, 7.841, 24.262], [1.665, 0.19, 22.245], [8.676, 5.445, 22.264], [8.669, 0.192, 22.245], [1.674, 8.161, 22.442], [3.367, 6.811, 20.201], [-0.08, 2.586, 24.267], [5.17, 0.188, 22.244], [6.691, 1.449, 20.408], [3.422, 4.029, 22.738], [3.356, 8.317, 18.831], [0.192, 6.761, 20.315], [5.107, 5.496, 20.096], [3.423, 7.842, 24.261], [1.801, 5.47, 20.116], [3.046, 4.113, 15.182], [-0.039, 3.003, 18.85], [7.232, 9.468, 20.508], [3.43, 4.34, 20.711], [5.173, 6.693, 23.841], [9.176, 4.748, 18.362], [7.345, 4.826, 14.498], [6.736, 8.72, 17.036], [6.919, 0.144, 24.201], [3.425, 5.398, 24.213], [10.24, 9.568, 20.698], [-0.088, 1.872, 17.088], [1.521, 9.317, 18.847], [3.423, 9.277, 22.724], [6.932, 4.198, 20.441], [5.379, 1.365, 18.162], [6.923, 5.398, 24.218], [9.428, 4.078, 15.501], [8.673, 8.164, 22.45], [0.248, 1.436, 20.031], [6.656, 2.827, 18.895], [5.172, 2.913, 22.447], [-0.07, 5.398, 24.221], [1.669, 1.439, 23.833], [4.057, 8.762, 16.8], [4.913, 0.496, 20.104], [6.918, 8.165, 19.006], [7.498, 0.889, 16.554], [-0.076, 9.279, 22.726], [-0.083, 0.144, 24.202], [8.675, 6.696, 23.846], [8.684, 0.516, 20.228], [6.922, 4.031, 22.743], [3.34, 9.593, 20.601], [3.42, 2.587, 24.262], [-0.073, 7.842, 24.26], [1.844, 6.806, 18.131], [6.9, 6.637, 20.319], [7.287, 3.597, 17.068], [-0.052, 8.369, 19.322], [3.401, 2.91, 18.33], [8.766, 3.813, 13.753], [3.774, 5.786, 16.081], [3.368, 2.735, 16.51], [4.655, 8.838, 12.821], [8.343, 4.944, 16.624], [5.161, 6.913, 18.478], [9.412, 5.044, 12.684], [6.633, 4.295, 11.998], [7.096, 6.212, 16.746], [1.787, 3.915, 18.693], [3.155, 1.463, 19.584], [9.21, 0.518, 16.858], [1.089, 6.487, 16.434], [6.023, 5.498, 13.395], [9.117, 10.019, 18.42], [-0.124, 4.254, 20.569], [1.684, 0.244, 20.231], [4.625, 4.592, 13.85], [5.836, 10.085, 14.759], [8.833, 7.492, 18.932], [9.788, 9.996, 15.666]]}, "run_times": ["melt and quench of 2 cells with the learned potential PET-MAD, 64 runs (170 atoms): 2,516 to 6,238 s each on 4 vCPUs (AMD EPYC, Intel Xeon).", "r²SCAN relaxation, 128 runs (170 atoms): 104 to 777 s each on 16 vCPUs (AMD EPYC, Intel Xeon).", "HSE06 single point, 4 runs (170 atoms): 717 to 987 s each on 16 vCPUs (AMD EPYC, Intel Xeon)."]}